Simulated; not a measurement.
{"formula": "MgAlCrS4", "space_group": "Imma", "property": "altermagnetism and spin splitting", "method": {"name": "r²SCAN", "program": "dft", "known_error": "Its classing of a given order agreed with a second analysis for all 137 antiferromagnets in our tests, so it is as sure as the calculated order and structure."}, "notes": ["The remaining notes are on the crystal's structure and ground state.", "r²SCAN can choose the wrong magnetic order, or give one to a crystal that really has none."], "caution": "The crystal's structure or ground state is in some doubt; see the notes after the results.", "structure": {"cell": {"a": 7.168, "b": 7.218, "c": 10.189}, "sites": [["Mg", "4e", 0, 0.25, 0.6266], ["Al", "4c", 0.25, 0.25, 0.25], ["Cr", "4a", 0, 0, 0], ["S", "8h", 0, 0.0246, 0.2379], ["S", "8i", 0.2263, 0.25, 0.013]], "relaxed_in": "r²SCAN", "starting_structure": "a calculated one from the Materials Project"}, "values": {"is_altermagnet": false, "largest_spin_moment_within_a_sphere_μB": 2.78, "best_other_order_less_best_altermagnet_meV_per_magnetic_atom": -30}, "ground_state": {"method": "r²SCAN", "program": "dft", "energy_above_hull_meV_per_atom": 5, "magnetic_order": "antiferromagnetic"}, "notes_on_the_results": {"notes": ["In the calculated order, spins are parallel out to 3.61 Å, and opposed in all of the Cr–Cr pairs at 6.23 Å and in none at 7.17 Å. The real crystal's pattern can be another.", "It isn't an altermagnet, since a translation takes one spin's atoms to the other's, which makes the two spins' bands the same at every k-point. Of the orders that were searched, the best altermagnet lies 30 meV per Cr higher. That compares the best order of each sort on the structure and k-points of the search's rougher runs, and so leaves out what each gains by relaxing.", "The remaining notes are on the crystal's structure and ground state.", "Without a U, the gap in r²SCAN of a compound with moments on an open d shell can be several times too narrow."]}}